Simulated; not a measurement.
{"formula": "SrSn3O4", "space_group": "P-62c", "property": "effective masses", "method": {"name": "r²SCAN without spin–orbit coupling or phonons, as the bare bands' conductivity masses, averaged over each edge's carriers at 300 K", "program": "The DFT code and BoltzTraP2 26.3.1", "known_error": "In our tests against HSE06 with spin–orbit coupling, r²SCAN's mean masses were 8% off for the electrons of 12 semiconductors and 13% off for the holes of nine, which were mostly too light."}, "notes": ["A carrier's mass is the harmonic mean over directions.", "The distance to the next band is the least at one k-point, among the states within 0.1 eV of the edge.", "The remaining notes are on the crystal's structure and ground state.", "The gap in r²SCAN is typically 20 to 30% too narrow, by our tests."], "values": {"electron_mass_mₑ": 0.62, "electron_masses_by_direction_mₑ": {"in the ab plane": 2.5, "along c": 0.25}, "electron_density_of_states_mass_mₑ": 1.2, "effective_density_of_conduction_states_at_300_K_per_cm3": 3.2e+19, "conduction_bottom_at": "Γ", "distance_to_the_next_conduction_band_eV": 0.08, "hole_mass_mₑ": 1.3, "hole_masses_by_direction_mₑ": {"in the ab plane": 1.7, "along c": 0.9}, "hole_density_of_states_mass_mₑ": 2.4, "effective_density_of_valence_states_at_300_K_per_cm3": 9.6e+19, "valence_top_at": "Γ", "distance_to_the_next_valence_band_eV": 0.0}, "structure": {"cell": {"a": 7.501, "c": 5.97}, "sites": [["Sr", "2c", "1/3", "2/3", 0.25], ["Sn", "6h", 0.3423, 0.1632, 0.25], ["O", "2d", "2/3", "1/3", 0.25], ["O", "6g", 0.3898, 0, 0]], "relaxed_in": "r²SCAN", "starting_structure": "a calculated one, made by putting other elements into a structure from the Materials Project or the Crystallography Open Database and relaxing it with the learned potential PET-OMat"}, "ground_state": {"method": "r²SCAN", "program": "dft", "energy_above_hull_meV_per_atom": 72, "magnetic_order": "none"}, "notes_on_the_results": {"notes": ["Two bands meet at the valence top."]}, "run_times": {"this_property": ["r²SCAN single point with band energies (16 atoms, 36 k-points, bands at 28 k-points): 22 s on 4 vCPUs (AMD EPYC).", "r²SCAN single point with band energies, 5 runs (16 atoms, 36 k-points): from 13 s (bands at 155 k-points) to 24 s (bands at 320 k-points) on 16 vCPUs (AMD EPYC), summing to 92 s.", "BoltzTraP2, band interpolation and Boltzmann transport (16 atoms, 4 bands, 452 irreducible k-points): 15 s on 4 vCPUs (AMD EPYC).", "Together these used 27 vCPU-minutes."]}}